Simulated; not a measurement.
{"formula": "La4Cu3Au", "space_group": "Pmm2", "property": "orbital make-up of the electronic states", "method": {"name": "r²SCAN, with Löwdin's projections of the states", "program": "our DFT code", "known_error": "In our tests on 61 crystals, our DFT code and VASP agreed within 0.05 eV on a centre and 1 point on a share nine times in ten, but another choice of orbitals often changes a share by 10 to 60% of itself, and typically moves a centre by 0.1 eV, or by 0.3 for an early metal's d and 0.7 for a metal's p."}, "notes": ["Our DFT code projects the states on free atoms' orbitals, made orthogonal by Löwdin's method, and our own script averages over energy, so counts and shares are approximate.", "A shell's centre is the mean energy of the middle 80% of its filled states, over all its element's atoms, and its marks are the means around their 10% and 90% points. Its count includes its share of the bonds, so a formally empty shell has one too.", "Energies are from the Fermi level, and states are counted down to −12 eV, or −17 for La 5d. A shell may have gaps between its marks, so its centre is a mean and needn't be a level. Weight in a distant band can pull a mark far out, and the centre too.", "Densities of states are of both spins, and are converged to about 5%, except beside narrow peaks and in dips. Those at the Fermi level are averaged over about 0.1 eV, so beside a steep edge they take in its tail.", "The rest of the states lies in shells that aren't named, such as most elements' outer s, or in no orbital, as between the atoms. Most metals' empty p shells aren't projected on, so their neighbours' counts and shares take in part of that weight.", "The d shell of La is wide enough to take in part of the neighbours' states, so its weight in the filled states and at the Fermi level can be too high.", "The f shell of La is empty in the free atom, so its count is mixed in from other states, and its weight in the filled states and at the Fermi level depends much on the projection.", "These states are calculated without spin–orbit coupling, which would split Au 5d."], "caution": "The crystal's structure or ground state is in some doubt; see the notes after the results.", "structure": {"cell": {"a": 3.973, "b": 4.656, "c": 11.164}, "sites": [["La", "1a", 0, 0, 0], ["La", "1b", 0, 0.5, 0.281], ["La", "1c", 0.5, 0, 0.5017], ["La", "1d", 0.5, 0.5, 0.7686], ["Cu", "1a", 0, 0, 0.7033], ["Cu", "1b", 0, 0.5, 0.5717], ["Cu", "1c", 0.5, 0, 0.2126], ["Au", "1d", 0.5, 0.5, 0.063]], "relaxed_in": "r²SCAN", "starting_structure": "a calculated one from the Alexandria database"}, "values": {"filled_shells": {"La 5d": {"electrons_per_atom": 2.3, "centre_eV": -1.75, "lower_mark_eV": -4.6, "upper_mark_eV": -0.2}, "La 4f": {"electrons_per_atom": 0.1, "centre_eV": -1.63, "lower_mark_eV": -4.6, "upper_mark_eV": -0.1}, "Cu 3d": {"electrons_per_atom": 9.7, "centre_eV": -3.18, "lower_mark_eV": -3.6, "upper_mark_eV": -2.8}, "Au 5d": {"electrons_per_atom": 9.5, "centre_eV": -5.23, "lower_mark_eV": -5.6, "upper_mark_eV": -4.5}}, "states_at_the_fermi_level_per_eV_per_atom": 0.74, "mean_states_per_eV_per_atom_in_ranges_from_the_fermi_level": {"−1.5 to 0 eV": 0.64, "−0.3 to 0 eV": 0.86, "0 to 0.3 eV": 0.83, "0 to 1.5 eV": 1.21}, "shares_at_the_fermi_level_percent": {"La 5d": 71, "La 4f": 7, "Cu 3d": 3, "Au 5d": 1, "the rest": 18}, "states_at_the_fermi_level_per_eV_per_atom_of_its_element": {"La 5d": 1.04, "La 4f": 0.11, "Cu 3d": 0.066, "Au 5d": 0.057}}, "ground_state": {"method": "r²SCAN", "program": "our DFT code", "energy_above_hull_meV_per_atom": 22, "magnetic_order": "ferromagnetic", "kind_of_order_is_decided_in_this_method": false}, "notes_on_the_results": {"notes": ["Within 1.5 eV of the Fermi level the density of states, per eV and atom and averaged over about 0.1 eV, is highest (1.88) at +0.95 eV. It stays above half of that from +0.23 to +1.38 eV. Within 1.5 eV of the Fermi level it is lowest (0.17) at the lower end of that range.", "The remaining notes are on the crystal's structure and ground state.", "The magnetic order is undecided, since the lowest states are too close to rank with confidence. DFT often gives a metal weak moments that the real one lacks, so this one's may not be real."]}, "run_times": {"this_property": ["Our DFT code, r²SCAN single point with density of states (8 atoms, 288 k-points, 1,428-point k-mesh for the density of states, spin-polarised): 2.8 min on 16 vCPUs (AMD EPYC)."]}}